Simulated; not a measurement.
{"formula": "Ca6IrAu", "space_group": "P-31c", "property": "optical response and colour of a metal", "method": {"name": "r²SCAN", "program": "dft", "known_error": "In our tests on 21 metals, its reflectance near 633 nm missed the measured one by 4 percentage points in the median, but by 19 to 28 in copper, TiN and AuAl₂, and in an earlier test by 38 in VN."}, "notes": ["The spectrum is that of independent particles, without local fields or spin–orbit coupling. The free electrons' damping isn't calculated, but taken as 0.1 eV. The transitions between bands are smeared by 0.1 eV, and their lifetimes, which would smooth peaks and dips, are left out.", "A reflectance is a flat surface's at normal incidence, and the colour is that of its mirror reflection in daylight. They and ε are means over polarisations. The film is free-standing and has that mean ε, and the sunlight is AM1.5G. The sphere is far smaller than the wavelength, and a value for a range is a mean over photon energy.", "The lowest plasmon is taken as the first energy at which ε₁ rises through zero with an ε₂ under 2, or under 5 if that zero is sharp. The strongest peak of energy loss can lie far higher. Over 8 eV ε₁ often grazes zero, so the plasmon can be many eV wide, and another zero could have counted. Its energy hasn't been tested against measurement."], "values": {"unscreened_plasma_energy_of_free_electrons_eV": 2.13, "polarisation_of_plasmon_and_onset": "none, as they are those of the mean ε", "lowest_plasmon_eV": 10.23, "interband_onset_eV": null, "reflectance_percent": {"450 nm": 51, "550 nm": 57, "633 nm": 63, "650 nm": 64}, "permittivity_at_633_nm": {"ε1": -7.0, "ε2": 7.7}, "interband_ε2": {"0.5 eV": 66, "0.75 eV": 47, "1 eV": 31, "1.25 eV": 21, "1.5 eV": 15, "2 eV": 7.4, "3 eV": 3.9, "5 eV": 2.9}, "plasmonic_quality_−ε1/ε2_at_633_nm": 0.91, "colour_CIELAB": {"L*": 81, "a*": 1, "b*": 6, "C*": 6}, "sunlight_absorbed_by_an_opaque_piece_percent": 37, "daylight_through_a_10_nm_film_percent": 50, "width_of_hyperbolic_range_eV": 0.0, "absorption_of_a_small_sphere_in_water_um2_per_um3": {"400 to 700 nm": 48, "700 to 1350 nm": 6.9}, "mean_interband_ε2_from_800_to_2500_nm": 34}, "structure": {"cell": {"a": 6.953, "c": 13.498}, "sites": [["Ca", "12i", 0.0004, 0.3228, 0.62], ["Ir", "2b", 0, 0, 0], ["Au", "2c", "1/3", "2/3", 0.25]], "relaxed_in": "r²SCAN", "starting_structure": "a calculated one from the Alexandria database"}, "ground_state": {"method": "r²SCAN", "program": "dft", "energy_above_hull_meV_per_atom": 47, "magnetic_order": "none"}, "notes_on_the_results": {"notes": ["The free electrons' plasma energy is 2.13 eV (2.1 across c and 2.2 along c). The mean ε₁ first rises through zero at 4.43 eV, but with an ε₂ of 2.2 that is too damped to count as a plasmon. With such a loss a zero counts only if its width is under a fifth of its energy, and this one's width is 2.37 eV. The lowest zero that is sharp, or has little loss, is the plasmon at 10.23 eV. By axis, the lowest plasmons are: none under 8 eV (a zero at 4.39 eV is too damped) across c and 4.49 eV along c.", "Up to 8 eV, the mean ε₂ of the transitions between bands has a local peak of 3.4 at 5.8 eV. It is already over 1 at 0.3 eV, the lowest energy that is looked at, so no onset is given. A clear window, in which it stays under 1 just above the plasmon, is looked for only where the plasmon lies under 5 eV.", "At 633 nm, depending on the polarisation, it reflects 66% across c and 57% along c, a contrast of 9 points.", "Between 0.5 and 5 eV, a small sphere of it in water absorbs with its most prominent peak at 3.32 eV, where its cross-section for each volume is 90 μm² per μm³ and ε is −2.6 + 3.3i for the polarisation that absorbs most. The sphere's plasmon needs ε₁ near −3.5 and a small ε₂.", "From 4.39 eV to 4.48 eV, ε₁ is negative for one polarisation and positive for another. But to count as hyperbolic it has to be larger in size than ε₂ in both, and no such range is 0.05 eV wide. Within that stretch it comes nearest at 4.45 eV, where ε is 0.10 + 2.2i across c and −0.11 + 2.0i along c."]}, "run_times": {"this_property": ["r²SCAN single point with independent-particle optics (16 atoms, 150 k-points, 75-point k-mesh for the optics, 316 bands, k·p interpolation between the k-points): 66 s on 16 vCPUs (Intel Xeon)."]}}